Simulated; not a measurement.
{"series": "Ions by the loss of F from RuF2Clₙ, in the gas", "what_changes": "the number of Cl ligands, n", "about": "These values are gathered from the members' own records, and the series may have further members that aren't given here. A pair of members is compared in the methods that have both. The methods disagree on it if two put it in opposite orders, each by more than any stated margin, and it's otherwise too close to tell if one is within that margin. Signs are counted likewise. A percentage is null where the mean size is within the margin. Agreement between methods doesn't show that they're right.", "quantities": [{"quantity": "the threshold at 0 K of dissociative attachment, with the electron on what is lost, in eV", "methods_and_checks": ["A threshold is the least energy that an electron has to bring for the parts at rest, with no barrier or resonance calculated, and a negative one means that the step gives out energy. Single points in PySCF, in a triple-zeta basis with diffuse functions (quadruple zeta for CCSD(T)), on ωB97X-D3(BJ) structures, with a shared spin–orbit shift and, unless the value is vertical, zero-point energy. A member may never have been made. Each ion has the lowest form that any start reached. Other isomers weren't searched for, and may lie lower. Thresholds of attachment aren't checked against measurements."], "members": [{"member": "e⁻ + RuF2 → RuF + F⁻", "ωB97M-V": 1.7, "PBE0-D3(BJ)": 1.93, "r²SCAN-D4": 2.15, "B2GP-PLYP-D3(BJ)": 1.83, "CCSD(T)": 2.0}, {"member": "e⁻ + RuF2Cl → RuFCl + F⁻", "ωB97M-V": 0.02, "PBE0-D3(BJ)": 0.14, "r²SCAN-D4": 0.41, "B2GP-PLYP-D3(BJ)": -0.02, "CCSD(T)": -0.02}, {"member": "e⁻ + RuF2Cl2 → RuFCl2 + F⁻", "note": "The methods disagree on the spin of RuF2Cl2: the quintet is lower in PBE0-D3(BJ), r²SCAN-D4 and B2GP-PLYP-D3(BJ), by up to 0.23 eV. The relaxed RuF2Cl2 is taken as the triplet in every method. The singlet of RuF2Cl2 lies too close to its triplet to be sure of its spin. Its own record has more doubts.", "ωB97M-V": -0.26, "PBE0-D3(BJ)": -0.13, "r²SCAN-D4": 0.11, "B2GP-PLYP-D3(BJ)": -0.16, "CCSD(T)": -0.24}], "agreement": {"margin": 0.05, "all methods": {"on_each_member's_sign": {"agree": 1, "disagree": 1, "too_close_to_tell": 1}, "on_each_pair's_order": {"agree": 3, "disagree": 0}}, "PBE0-D3(BJ) against ωB97M-V": {"on_each_member's_sign": {"agree": 2, "disagree": 0, "too_close_to_tell": 1}, "on_each_pair's_order": {"agree": 3, "disagree": 0}, "mean_difference": 0.16, "mean_absolute_difference_as_percent_of_the_mean_size": 24.2, "mean_absolute_difference_in_changes_between_members_as_percent_of_their_mean_size": 5.6}, "r²SCAN-D4 against ωB97M-V": {"on_each_member's_sign": {"agree": 1, "disagree": 1, "too_close_to_tell": 1}, "on_each_pair's_order": {"agree": 3, "disagree": 0}, "mean_difference": 0.403, "mean_absolute_difference_as_percent_of_the_mean_size": 61.1, "mean_absolute_difference_in_changes_between_members_as_percent_of_their_mean_size": 4.1}, "B2GP-PLYP-D3(BJ) against ωB97M-V": {"on_each_member's_sign": {"agree": 2, "disagree": 0, "too_close_to_tell": 1}, "on_each_pair's_order": {"agree": 3, "disagree": 0}, "mean_difference": 0.0633, "mean_absolute_difference_as_percent_of_the_mean_size": 13.6, "mean_absolute_difference_in_changes_between_members_as_percent_of_their_mean_size": 8.7}, "CCSD(T) against ωB97M-V": {"on_each_member's_sign": {"agree": 2, "disagree": 0, "too_close_to_tell": 1}, "on_each_pair's_order": {"agree": 3, "disagree": 0}, "mean_difference": 0.0933, "mean_absolute_difference_as_percent_of_the_mean_size": 18.2, "mean_absolute_difference_in_changes_between_members_as_percent_of_their_mean_size": 17.3}}}, {"quantity": "the threshold at 0 K of dissociative ionisation, in eV", "methods_and_checks": ["A threshold is the least energy that an electron has to bring for the parts at rest, with no barrier or resonance calculated, and a negative one means that the step gives out energy. Single points in PySCF, in a triple-zeta basis with diffuse functions (quadruple zeta for CCSD(T)), on ωB97X-D3(BJ) structures, with a shared spin–orbit shift and, unless the value is vertical, zero-point energy. A member may never have been made. Each ion has the lowest form that any start reached. Other isomers weren't searched for, and may lie lower. The check that follows covers only the members that are marked as within it. On 16 measured thresholds of dissociative ionisation (of halomethanes, three hydrides and three carbonyls), ωB97M-V is off by a mean of 0.25 eV (2.1%), which passes the limit of 3% that was set beforehand, as do its trends."], "members": [{"member": "e⁻ + RuF2 → RuF⁺ + F + 2 e⁻", "ωB97M-V": 13.35, "PBE0-D3(BJ)": 13.36, "r²SCAN-D4": 13.6, "B2GP-PLYP-D3(BJ)": 13.4, "CCSD(T)": 13.48}, {"member": "e⁻ + RuF2Cl → RuFCl⁺ + F + 2 e⁻", "ωB97M-V": 13.46, "PBE0-D3(BJ)": 13.38, "r²SCAN-D4": 13.49, "B2GP-PLYP-D3(BJ)": 13.39, "CCSD(T)": 13.48}, {"member": "e⁻ + RuF2Cl2 → RuFCl2⁺ + F + 2 e⁻", "note": "The methods disagree on the spin of RuF2Cl2: the quintet is lower in PBE0-D3(BJ), r²SCAN-D4 and B2GP-PLYP-D3(BJ), by up to 0.23 eV. The relaxed RuF2Cl2 is taken as the triplet in every method. The singlet of RuF2Cl2 lies too close to its triplet to be sure of its spin. Its own record has more doubts.", "ωB97M-V": 13.1, "PBE0-D3(BJ)": 12.91, "r²SCAN-D4": 12.98, "B2GP-PLYP-D3(BJ)": 12.82, "CCSD(T)": 12.97}], "agreement": {"margin": 0.05, "all methods": {"on_each_member's_sign": {"agree": 3, "disagree": 0}, "on_each_pair's_order": {"agree": 2, "disagree": 1}}, "PBE0-D3(BJ) against ωB97M-V": {"on_each_member's_sign": {"agree": 3, "disagree": 0}, "on_each_pair's_order": {"agree": 2, "disagree": 0, "too_close_to_tell": 1}, "mean_difference": -0.0867, "mean_absolute_difference_as_percent_of_the_mean_size": 0.7, "mean_absolute_difference_in_changes_between_members_as_percent_of_their_mean_size": 55.6}, "r²SCAN-D4 against ωB97M-V": {"on_each_member's_sign": {"agree": 3, "disagree": 0}, "on_each_pair's_order": {"agree": 2, "disagree": 1}, "mean_difference": 0.0533, "mean_absolute_difference_as_percent_of_the_mean_size": 1.0, "mean_absolute_difference_in_changes_between_members_as_percent_of_their_mean_size": 102.8}, "B2GP-PLYP-D3(BJ) against ωB97M-V": {"on_each_member's_sign": {"agree": 3, "disagree": 0}, "on_each_pair's_order": {"agree": 2, "disagree": 0, "too_close_to_tell": 1}, "mean_difference": -0.1, "mean_absolute_difference_as_percent_of_the_mean_size": 1.0, "mean_absolute_difference_in_changes_between_members_as_percent_of_their_mean_size": 91.7}, "CCSD(T) against ωB97M-V": {"on_each_member's_sign": {"agree": 3, "disagree": 0}, "on_each_pair's_order": {"agree": 2, "disagree": 0, "too_close_to_tell": 1}, "mean_difference": 0.00667, "mean_absolute_difference_as_percent_of_the_mean_size": 0.7, "mean_absolute_difference_in_changes_between_members_as_percent_of_their_mean_size": 72.2}}}, {"quantity": "the threshold at 0 K of dissociative attachment, with the electron on what remains, in eV", "methods_and_checks": ["A threshold is the least energy that an electron has to bring for the parts at rest, with no barrier or resonance calculated, and a negative one means that the step gives out energy. Single points in PySCF, in a triple-zeta basis with diffuse functions (quadruple zeta for CCSD(T)), on ωB97X-D3(BJ) structures, with a shared spin–orbit shift and, unless the value is vertical, zero-point energy. A member may never have been made. Each ion has the lowest form that any start reached. Other isomers weren't searched for, and may lie lower. Thresholds of attachment aren't checked against measurements."], "members": [{"member": "e⁻ + RuF2 → RuF⁻ + F", "ωB97M-V": 3.91, "PBE0-D3(BJ)": 3.9, "r²SCAN-D4": 3.99, "B2GP-PLYP-D3(BJ)": 3.86, "CCSD(T)": 3.77}, {"member": "e⁻ + RuF2Cl → RuFCl⁻ + F", "ωB97M-V": 0.99, "PBE0-D3(BJ)": 1.23, "r²SCAN-D4": 1.53, "B2GP-PLYP-D3(BJ)": 1.0, "CCSD(T)": 1.0}, {"member": "e⁻ + RuF2Cl2 → RuFCl2⁻ + F", "note": "The methods disagree on the spin of RuF2Cl2: the quintet is lower in PBE0-D3(BJ), r²SCAN-D4 and B2GP-PLYP-D3(BJ), by up to 0.23 eV. The relaxed RuF2Cl2 is taken as the triplet in every method. CCSD(T) is unsure, since its triples move it by 0.72 eV for this value. Its own record has more doubts.", "ωB97M-V": -0.5, "PBE0-D3(BJ)": -0.25, "r²SCAN-D4": 0.27, "B2GP-PLYP-D3(BJ)": -0.32, "CCSD(T)": -0.49}], "agreement": {"margin": 0.05, "all methods": {"on_each_member's_sign": {"agree": 2, "disagree": 1}, "on_each_pair's_order": {"agree": 3, "disagree": 0}}, "PBE0-D3(BJ) against ωB97M-V": {"on_each_member's_sign": {"agree": 3, "disagree": 0}, "on_each_pair's_order": {"agree": 3, "disagree": 0}, "mean_difference": 0.16, "mean_absolute_difference_as_percent_of_the_mean_size": 9.3, "mean_absolute_difference_in_changes_between_members_as_percent_of_their_mean_size": 5.9}, "r²SCAN-D4 against ωB97M-V": {"on_each_member's_sign": {"agree": 2, "disagree": 1}, "on_each_pair's_order": {"agree": 3, "disagree": 0}, "mean_difference": 0.463, "mean_absolute_difference_as_percent_of_the_mean_size": 25.7, "mean_absolute_difference_in_changes_between_members_as_percent_of_their_mean_size": 15.6}, "B2GP-PLYP-D3(BJ) against ωB97M-V": {"on_each_member's_sign": {"agree": 3, "disagree": 0}, "on_each_pair's_order": {"agree": 3, "disagree": 0}, "mean_difference": 0.0467, "mean_absolute_difference_as_percent_of_the_mean_size": 4.4, "mean_absolute_difference_in_changes_between_members_as_percent_of_their_mean_size": 5.2}, "CCSD(T) against ωB97M-V": {"on_each_member's_sign": {"agree": 3, "disagree": 0}, "on_each_pair's_order": {"agree": 3, "disagree": 0}, "mean_difference": -0.04, "mean_absolute_difference_as_percent_of_the_mean_size": 3.0, "mean_absolute_difference_in_changes_between_members_as_percent_of_their_mean_size": 3.4}}}]}